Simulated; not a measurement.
{"formula": "CeCoAl4", "space_group": "Pmma", "property": "magnetic ground state among collinear orders", "method": {"name": "r²SCAN", "program": "dft", "known_error": "On compounds of Ce, Yb and the actinides in our tests, it told rightly whether a magnet has a net moment or is an antiferromagnet in 29 of 41, and gave moments to 30 of 43 that have no magnetic order."}, "notes": ["The moments are spins alone, and a site's is that within a sphere whose radius is about 0.4 of its atom's shortest bond.", "The polarisation is averaged over about 0.1 eV.", "r²SCAN leaves the 4f electron of trivalent Ce at the Fermi level, which can make an insulator a metal. A partly filled 4f shell has several states in r²SCAN, and a calculation can end in one that is up to 0.1 eV per atom above the lowest. r²SCAN puts the magnetic metals Cr, Fe and Co too low in energy beside many of their compounds, so one that has been made can seem unstable, most of all where that element is among its competing phases.", "r²SCAN can give a metal moments that are too large, or that the real one lacks, and can choose the wrong order.", "The moment on Ce is the spin alone, without the orbital moment, which opposes the spin and is usually larger."], "caution": "Some of these results are doubtful; see the notes after them.", "structure": {"cell": {"a": 7.586, "b": 4.035, "c": 6.864}, "sites": [["Ce", "2e", 0.25, 0, 0.3826], ["Co", "2e", 0.25, 0, 0.8108], ["Al", "2a", 0, 0, 0], ["Al", "2f", 0.25, 0.5, 0.0414], ["Al", "4j", 0.0699, 0.5, 0.7029]], "relaxed_in": "r²SCAN", "starting_structure": "a calculated one from the Materials Project"}, "values": {"magnetic_order": "ferromagnetic", "kind_of_order_is_decided_in_this_method": false, "net_moment_μB_per_formula_unit": 1.09, "magnetisation_T": 0.12, "site_moments_μB": {"Ce": 0.91, "Co": 0.04}, "list_of_orders": [{"order": "spins opposed in all of the Ce–Ce pairs at 4.03 Å, none at 6.48 Å and none at 6.86 Å", "energy_meV_per_magnetic_atom": -15.4}, {"order": "spins opposed in all of the Ce–Ce pairs at 4.03 Å, half at 6.48 Å and none at 6.86 Å", "energy_meV_per_magnetic_atom": -11.6}, {"order": "spins opposed in all of the Ce–Ce pairs at 4.03 Å, half at 6.48 Å and all at 6.86 Å", "energy_meV_per_magnetic_atom": -10.8}, {"order": "parallel spins", "energy_meV_per_magnetic_atom": 0}, {"order": "spins opposed in all of the Co–Co pairs at 4.03 Å, all of the Ce–Ce pairs at 4.03 Å, none at 6.48 Å and all at 6.86 Å (0.2 μB on Co)", "energy_meV_per_magnetic_atom": 2.0}]}, "measured": ["The measured magnetic order of its Ce atoms is antiferromagnetic, by neutron diffraction, at low temperature (quoted by Toliński, arXiv:1712.09385, 2017).", "A real order can be non-collinear, or repeat over a longer distance than any of the few arrangements that are calculated."], "ground_state": {"method": "r²SCAN", "program": "dft", "energy_above_hull_meV_per_atom": 5}, "notes_on_the_results": {"notes": ["By their coarse meshes of k-points, the list's energies can be several meV off.", "Learned potentials relaxed some other structures of this formula and put them higher, and DFT didn't calculate them, so one may still be lower.", "The magnetic order is undecided, since the states that were compared may fill their orbitals differently. The values are for the one that ends lowest.", "This is the lowest state found from 13 collinear starts. The list's distances and energies, per Ce, are from rougher runs with fewer k-points, on the structure relaxed from parallel spins. With the two compared states relaxed and with the full k-points, the best other state lies 6.1 meV per Ce higher. The list leaves out further states, from −0.1 up.", "The list has an opposed order 15.4 meV per Ce below parallel spins, and no final run has, so they probably reached different fillings of the orbitals. So the order is in doubt, and the final runs' difference needn't be a coupling of the spins."]}}